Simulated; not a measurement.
{"formula": "Pt4Cu3Zn", "space_group": "I4/mmm", "property": "orbital make-up of the electronic states", "method": {"name": "r²SCAN, with Löwdin's projections of the states", "program": "our DFT code", "known_error": "In our tests on 61 crystals, our DFT code and VASP agreed within 0.05 eV on a centre and 1 point on a share nine times in ten, but another choice of orbitals often changes a share by 10 to 60% of itself, and typically moves a centre by 0.1 eV, or by 0.3 for an early metal's d and 0.7 for a metal's p."}, "notes": ["Our DFT code projects the states on free atoms' orbitals, made orthogonal by Löwdin's method, and our own script averages over energy, so counts and shares are approximate.", "A shell's centre is the mean energy of the middle 80% of its filled states, over all its element's atoms, and its marks are the means around their 10% and 90% points. Its count includes its share of the bonds, so a formally empty shell has one too.", "In our tests against measurement (in arXiv:1505.05245 and arXiv:2007.11150), r²SCAN put the d states of Zn and Cd 1.6 to 3.2 eV too high.", "Energies are from the Fermi level, and states are counted down to −12 eV, or −17 for Zn 3d. A shell may have gaps between its marks, so its centre is a mean and needn't be a level. Weight in a distant band can pull a mark far out, and the centre too.", "Densities of states are of both spins, and are converged to about 5%, except beside narrow peaks and in dips. Those at the Fermi level are averaged over about 0.1 eV, so beside a steep edge they take in its tail.", "The rest of the states lies in shells that aren't named, such as most elements' outer s, or in no orbital, as between the atoms. Most metals' empty p shells aren't projected on, so their neighbours' counts and shares take in part of that weight.", "These states are calculated without spin–orbit coupling, which would split Pt 5d."], "structure": {"cell": {"a": 3.936, "c": 14.071}, "sites": [["Pt", "8g", 0, 0.5, 0.1255], ["Cu", "2a", 0, 0, 0], ["Cu", "4e", 0, 0, 0.2499], ["Zn", "2b", 0, 0, 0.5]], "relaxed_in": "r²SCAN", "starting_structure": "a calculated one from the Alexandria database"}, "values": {"filled_shells": {"Pt 5d": {"electrons_per_atom": 9.2, "centre_eV": -2.98, "lower_mark_eV": -5.4, "upper_mark_eV": -0.7}, "Cu 3d": {"electrons_per_atom": 9.7, "centre_eV": -2.35, "lower_mark_eV": -4.2, "upper_mark_eV": -0.9}, "Zn 3d": {"electrons_per_atom": 10.0, "centre_eV": -7.06, "lower_mark_eV": -7.3, "upper_mark_eV": -5.7}}, "states_at_the_fermi_level_per_eV_per_atom": 0.38, "mean_states_per_eV_per_atom_in_ranges_from_the_fermi_level": {"−1.5 to 0 eV": 1.48, "−0.3 to 0 eV": 0.72, "0 to 0.3 eV": 0.36, "0 to 1.5 eV": 0.26}, "shares_at_the_fermi_level_percent": {"Pt 5d": 52, "Cu 3d": 20, "the rest": 27}, "states_at_the_fermi_level_per_eV_per_atom_of_its_element": {"Pt 5d": 0.4, "Cu 3d": 0.21, "Zn 3d": 0.008}}, "ground_state": {"method": "r²SCAN", "program": "our DFT code", "energy_above_hull_meV_per_atom": 8, "magnetic_order": "none"}, "notes_on_the_results": {"notes": ["Within 1.5 eV of the Fermi level the density of states, per eV and atom and averaged over about 0.1 eV, is highest (2.42) at the lower end of that range. Within 1.5 eV of the Fermi level it is lowest (0.19) at the upper end of that range."]}, "run_times": {"this_property": ["Our DFT code, r²SCAN single point with density of states (8 atoms, 9×9×9 k-mesh, 17×17×17 k-mesh for the density of states): 21 s on 16 vCPUs (AMD EPYC)."]}}